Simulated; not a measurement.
{"formula": "Y6CoIr", "space_group": "Pmc2_1", "property": "plasma frequency and Fermi velocity", "method": {"name": "r²SCAN", "program": "The DFT code and BoltzTraP2 26.3.1", "known_error": "In our tests on 28 metals, its plasma frequencies missed the measured ones by 13% in the median and were mostly too high, most of all in the magnets Fe and FeSn, at 1.7 and 2.6 times the measured."}, "notes": ["BoltzTraP2 interpolated the bands from 2716 irreducible k-points. The sums over the Fermi surface are at 300 K, without spin–orbit coupling. The plasma frequency is Drude's, unscreened. All electrons are taken to have one mean free path λ, which isn't calculated. Correlations that make electrons heavier are left out.", "These are the figures of the magnetic order that is given, and can change much with that order.", "The remaining notes are on the crystal's structure and ground state.", "r²SCAN puts the magnetic metals Cr, Fe and Co too low in energy beside many of their compounds, so one that has been made can seem unstable, most of all where that element is among its competing phases.", "r²SCAN can give a metal moments that are too large, or that the real one lacks, and can choose the wrong order."], "structure": {"cell": {"a": 9.387, "b": 6.409, "c": 7.141}, "sites": [["Y", "2a", 0, 0.1162, 0], ["Y", "2b", 0.5, 0.3843, 0.0825], ["Y", "4c", 0.1819, 0.4274, 0.3704], ["Y", "4c", 0.3144, 0.0712, 0.7177], ["Co", "2a", 0, 0.2899, 0.6573], ["Ir", "2b", 0.5, 0.2086, 0.4293]], "relaxed_in": "r²SCAN", "starting_structure": "a guess, made by putting other elements into another crystal's structure, and relaxing or resizing it with learned potentials"}, "values": {"plasma_frequency_eV": 1.44, "rms_fermi_velocity_1e5_m_per_s": 1.52, "resistivity_times_mean_free_path_1e-16_ohm_m2": 40.4, "lowest_plasma_frequency_eV": 1.34, "highest_plasma_frequency_eV": 1.59, "resistivity_times_mean_free_path_along_best_axis_1e-16_ohm_m2": 34.5, "resistivity_times_mean_free_path_along_worst_axis_1e-16_ohm_m2": 44.7}, "ground_state": {"method": "r²SCAN", "program": "dft", "energy_above_hull_meV_per_atom": 18, "magnetic_order": "antiferromagnetic"}, "notes_on_the_results": {"notes": ["The plasma frequency is 1.59 eV along b, 1.37 along c and 1.34 along a, with a root mean square of 1.44. On their own k-mesh, these sums have 0.92 states per eV and atom at the Fermi level.", "The resistivity times λ is 34.5 × 10⁻¹⁶ Ω m² along b, 43.6 along c and 44.7 along a, with a harmonic mean of 40.4."]}, "run_times": {"this_property": ["r²SCAN single point with band energies, 16 runs (16 atoms, 240 k-points, spin-polarised): from 2.4 min (bands at 62 k-points) to 4.5 min (bands at 320 k-points) on 16 vCPUs (AMD EPYC), summing to 58 min.", "BoltzTraP2, band interpolation and Boltzmann transport, 5 runs (16 atoms, 24 bands): from 4 s (62 irreducible k-points) to 50 s (2,716 irreducible k-points) on 4 vCPUs (AMD EPYC), summing to 74 s.", "Together these used 16 vCPU-hours."]}}